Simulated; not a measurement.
{"formula": "ZnS", "space_group": "F-43m", "property": "relaxed structure and ground state", "method": {"name": "r²SCAN", "program": "ABINIT 10.8.3", "in_general": "The crystal is relaxed with density functional theory in ABINIT, a plane-wave PAW code, using r²SCAN, a meta-GGA functional, with spin. DFT starts from a learned potential's guess (PET-MAD or PET-OMat) where that lies near the starting structure, and from the starting structure too where the guess goes far. A few collinear magnetic orders are tried wherever a moment survives, and the relaxation keeps the starting symmetry unless such an order lowers it. All this is at 0 K, for perfectly ordered crystals, without zero-point energy, spin–orbit coupling, a Hubbard U or long-range dispersion forces. ABINIT's PAW files are the JTH set, which was made with PBE."}, "values": {"volume_Å3_per_atom": 19.6, "density_g_per_cm3": 4.13, "formation_energy_eV_per_atom": -0.986, "band_gap_eV": 2.67, "least_direct_gap_eV": 2.67, "magnetic_order": "none"}, "structure": {"cell": {"a": 5.392}, "sites": [["Zn", "4a", 0, 0, 0], ["S", "4c", 0.25, 0.25, 0.25]], "relaxed_in": "r²SCAN", "starting_structure": "a measured one from the Crystallography Open Database", "before_relaxation": {"space_group": "F-43m", "cell": {"a": 5.409}, "sites": [["Zn", "4a", 0, 0, 0], ["S", "4c", 0.25, 0.25, 0.25]]}}, "measured": ["Measured at an unlisted temperature: a = 5.409 Å (Skinner, American Mineralogist 46, 1399, 1961; COD 9000107). The relaxed volume is 0.9% smaller."], "notes_on_the_results": {"notes": ["Relaxed ZnS: space group F-43m, 2 atoms in the primitive cell, 19.60 Å³ per atom, 4.13 g/cm³", "Neighbours: Zn has 4 S at 2.34 Å [ZnS₄ tetrahedron]. S has 4 Zn at 2.34 Å. The shortest Zn–Zn distance is 3.81 Å.", "Formation energy: −0.986 eV per atom, from hcp Zn (space group P6_3/mmc) and orthorhombic S₈ (space group Fddd).", "Magnetism: no moments survive from a start with parallel spins.", "Band gap (r²SCAN): 2.67 eV, direct, at Γ."]}, "run_times": {"this_calculation": ["ABINIT, r²SCAN single point, 2 runs (2 atoms): 25 s (8×8×8 k-mesh) and 32 s (5×5×5 k-mesh, spin-polarised, light settings) on 16 vCPUs (AMD EPYC).", "The learned potential PET-OMat, finite-difference Hessian to precondition DFT's relaxation (2 atoms): 7 s on 4 vCPUs (Intel Xeon).", "ABINIT, r²SCAN relaxation (2 atoms, 5×5×5 k-mesh, 3 steps): 56 s on 16 vCPUs (AMD EPYC).", "ABINIT, r²SCAN single point with band energies (2 atoms, 6×6×6 k-mesh, bands at 70 k-points): 32 s on 16 vCPUs (AMD EPYC).", "Together these used 39 vCPU-minutes."]}}